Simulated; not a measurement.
{"formula": "AgTiO(PO4)", "space_group": "Pna2_1", "property": "band gap", "method": {"name": "HSE06, without phonons or spin–orbit coupling, but for the values that name the coupling", "program": "dft"}, "notes": ["HSE06's band edges were sought on its k-mesh, at points where the ground state's bands lie at or near their edges, and where its own levels pointed to a narrower gap. So a place that symmetry doesn't fix is usually taken from those bands, and is only rough.", "Coordinates of k are in the reciprocal axes of the conventional cell."], "structure": {"cell": {"a": 12.517, "b": 6.296, "c": 10.52}, "sites": [["Ag", "4a", 0.1117, 0.2478, 0], ["Ag", "4a", 0.1575, 0.8189, 0.3162], ["Ti", "4a", 0.1297, 0.5376, 0.6023], ["Ti", "4a", 0.2184, 0.7955, 0.8734], ["P", "4a", 0.026, 0.3469, 0.3313], ["P", "4a", 0.1834, 0.0436, 0.6046], ["O", "4a", 0.0106, 0.4181, 0.1923], ["O", "4a", 0.0332, 0.5414, 0.4202], ["O", "4a", 0.0659, 0.802, 0.8738], ["O", "4a", 0.1078, 0.2337, 0.6077], ["O", "4a", 0.1215, 0.8469, 0.5615], ["O", "4a", 0.1291, 0.2154, 0.3395], ["O", "4a", 0.2021, 0.5621, 0.7432], ["O", "4a", 0.2233, 0.5802, 0.0106], ["O", "4a", 0.2322, 0.0122, 0.7375], ["O", "4a", 0.2487, 0.0056, 0.9886]], "relaxed_in": "r²SCAN", "starting_structure": "a calculated one from the Materials Project"}, "values": {"band_gap_eV": 4.15, "gap_type": "indirect", "valence_top_at": "near k = (0, 0.43, 0)", "conduction_bottom_at": "Γ", "least_direct_gap_eV": 4.2, "least_direct_gap_at": "zone-boundary point k = (0, 0.5, 0.5)", "band_gap_with_spin_orbit_eV": 4.1}, "ground_state": {"method": "r²SCAN", "program": "dft", "energy_above_hull_meV_per_atom": 17, "band_gap_eV": 2.79, "magnetic_order": "none"}, "notes_on_the_results": {"notes": ["The gap with spin–orbit coupling is HSE06's, less the 0.05 eV that the coupling takes from the gap in r²SCAN on this structure."], "on_the_method": {"known_error": "In our tests on 35 oxides of early transition metals to which it gave over 4 eV, HSE06's gap was always wider than the measured one, mostly an edge of absorption, by 1.0 eV on average."}}, "run_times": {"this_property": ["HSE06 single point with band energies (64 atoms, 8 k-points, bands at 6 k-points): 2.8 min on 32 vCPUs (Intel Xeon).", "r²SCAN+SOC single point with band energies (64 atoms, 12 k-points, with a search for the band edges over many further k-points): 21 min on 16 vCPUs (Intel Xeon).", "Together these used 7.0 vCPU-hours.", "Of these, the runs added for a study of the band edges with spin–orbit coupling (methods run: r²SCAN+SOC) used 5.6 vCPU-hours.", "A calculation may also rest on runs that weren't added for it."]}}